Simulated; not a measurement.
{"formula": "TlBe2F5", "space_group": "C2/c", "property": "Seebeck coefficient against doping and temperature", "of": {"carriers": "holes"}, "method": {"name": "Boltzmann equation at a constant relaxation time, on HSE06's bands with spin–orbit coupling, as our own script fitted them to its levels and r²SCAN's", "program": "The DFT code and BoltzTraP2 26.3.1", "known_error": "In our only tests with gaps over 1 eV in r²SCAN, on three oxides and TiCoSb, whose gaps reach 2.2 eV, it fell short of all 14 measured coefficients, typically by a third. Our checks add no k-points between the lines that a note describes, so a value can occasionally be off by several times what they show, above all where many bands cross near an edge, as in a supercell."}, "notes": ["Each mass is that of one parabolic band with as many holes and the same conductivity or Seebeck coefficient.", "While one sign of carrier conducts, the coefficient depends on how the relaxation time changes with energy, and not on its length. The second set of values has scattering in proportion to the density of states, which in doped crystals missed measurements by more, nearly always falling short, and sometimes had the wrong sign.", "Doping only moves the Fermi level in the static crystal's bands, which is crude at 10²¹ per cm³. Phonon drag and polarons are left out, and whether the crystal can be so doped or so heated isn't calculated.", "The remaining notes are on the crystal's structure and ground state.", "Without spin–orbit coupling, the gap in r²SCAN of a halide of Tl or Pb is typically about 10% too narrow.", "With spin–orbit coupling a gap in r²SCAN is usually too narrow, so it needn't be nearer the real one than the gap without."], "caution": "Some of these results are doubtful; see the notes after them.", "structure": {"cell": {"a": 8.053, "b": 4.634, "c": 12.253, "beta": 91.19}, "sites": [["Tl", "4a", 0, 0, 0], ["Be", "8f", 0.1675, 0.4791, 0.2034], ["F", "4e", 0, 0.5907, 0.25], ["F", "8f", 0.1701, 0.4948, 0.5815], ["F", "8f", 0.1892, 0.1564, 0.2398]], "relaxed_in": "r²SCAN", "starting_structure": "a calculated one from the Materials Project"}, "values": {"net_doping_per_cm3": [1e+18, 1e+19, 1e+20, 1e+21], "seebeck_coefficient_microvolt_per_K": {"300 K": [773, 574, 376, 180], "600 K": [823, 624, 426, 226], "900 K": [843, 644, 446, 245]}, "seebeck_coefficient_with_scattering_by_density_of_states_microvolt_per_K": {"300 K": [768, 569, 371, 181], "600 K": [851, 653, 454, 259], "900 K": [885, 686, 488, 289]}, "seebeck_coefficient_by_axis_microvolt_per_K": {"best conducting": {"300 K": [773, 575, 376, 179], "600 K": [820, 622, 423, 223], "900 K": [840, 641, 443, 242]}, "second": {"300 K": [772, 573, 375, 181], "600 K": [826, 628, 429, 230], "900 K": [847, 648, 450, 249]}, "third": {"300 K": [null, null, null, null], "600 K": [null, null, null, null], "900 K": [null, null, null, null]}}, "conductivity_over_relaxation_time_1e18_per_ohm_m_s": {"300 K": [0.0076, 0.076, 0.76, 7.6], "600 K": [0.0073, 0.073, 0.73, 7.3], "900 K": [0.007, 0.07, 0.7, 7.0]}, "conductivity_over_relaxation_time_by_axis_1e18_per_ohm_m_s": {"best conducting": {"300 K": [0.013, 0.13, 1.3, 13], "600 K": [0.012, 0.12, 1.2, 12], "900 K": [0.012, 0.12, 1.2, 11]}, "second": {"300 K": [0.01, 0.1, 0.99, 9.8], "600 K": [0.0097, 0.097, 0.97, 9.6], "900 K": [0.0095, 0.095, 0.94, 9.4]}, "third": {"300 K": [null, null, null, null], "600 K": [null, null, null, null], "900 K": [null, null, null, null]}}, "fermi_level_below_the_valence_band_top_eV": {"300 K": [-0.18, -0.12, -0.06, 0.01], "600 K": [-0.39, -0.27, -0.15, -0.02], "900 K": [-0.62, -0.44, -0.26, -0.07]}, "conductivity_mass_in_electron_masses": {"300 K": [3.7, 3.7, 3.7, 3.7], "600 K": [3.8, 3.8, 3.8, 3.9], "900 K": [4.0, 4.0, 4.0, 4.0]}, "seebeck_mass_in_electron_masses": {"300 K": [8.7, 8.7, 8.6, 8.0], "600 K": [6.4, 6.4, 6.4, 6.0], "900 K": [5.0, 5.0, 5.0, 4.7]}, "highest_power_factor_over_relaxation_time_1e10_W_per_m_K2_s": {"300 K": 25, "600 K": 37, "900 K": 42}, "doping_at_that_power_factor_per_cm3": {"300 K": 1e+21, "600 K": 1e+21, "900 K": 1e+21}, "seebeck_coefficient_at_that_power_factor_microvolt_per_K": {"300 K": 180, "600 K": 226, "900 K": 245}, "gap_of_these_bands_eV": 5.75}, "ground_state": {"method": "r²SCAN", "program": "dft", "energy_above_hull_meV_per_atom": 3, "magnetic_order": "none"}, "notes_on_the_results": {"notes": ["The bands are r²SCAN's, corrected by a fit to HSE06's own levels at 41 k-points. Near the edges the fit misses a point that is left out of it by about 1 meV, on average.", "The bands have a gap of 5.75 eV, against a gap of 4.94 eV in r²SCAN with spin–orbit coupling.", "The sums count the calculated bands' states within 1.2 eV of the band edges, with BoltzTraP2's limit on the Fermi function's argument (fd._FD_XMAX) set to 60. For the second set, our script finds the mean squared velocity at each energy in bins of 0.005 meV, on up to eight randomly shifted k-meshes.", "BoltzTraP2 interpolated the bands from 651 k-points that symmetry leaves distinct, and misses further points near the edges by about 1 meV. The crystal's lattice planes lie up to 12.3 Å apart, so each k-point near a band edge was put on a line of 12 across the zone, at right angles to those planes. As a check, the sums were repeated with lines of half as many, and with a Fourier series that is smoother from one line to the next, each time with other random shifts. That changes the given tables of Seebeck coefficients and conductivities by 4% or less, with a coefficient's size taken as at least 86 μV/K and at most 500. Any that it changes by over 5%, or doesn't give, is null, as is an axis's coefficient wherever its conductivity is. So is any mass or power factor that rests on one, or itself changes by over 10%, or whose best doping isn't settled. The values along an axis are null wherever it conducts under 2% as well as the best, since the fit's errors of a few meV can exceed the bands' own dispersion along it.", "The values without an axis are for grains of all orientations side by side. In so low a symmetry the axes are the conductivity's principal ones, which are found anew at each doping and temperature. It can conduct under 5% as well along the third as it does at best, so the coefficient there is of little use.", "The highest power factor is sought among the dopings of 10¹⁷ to 10²¹ per cm³ that give the coefficient the carriers' own sign, and leave the Fermi level within 0.5 eV of the gap. At 300, 600 and 900 K it is still rising at one of those limits.", "The remaining notes are on the crystal's structure and ground state.", "The crystal's relaxation began in space group P2/c with 32 atoms in the primitive cell, and ended within 0.03 Å of the higher symmetry of space group C2/c."]}, "run_times": {"this_property": ["r²SCAN+SOC single point with band energies, 5 runs (16 atoms, 50 k-points): from 7 s (bands at 5 k-points) to 52 s (bands at 119 k-points) on 16 vCPUs, summing to 2.6 min.", "Gaussian-process model of a hybrid's correction to the bands, 3 runs: 1 s each on 4 vCPUs (AMD EPYC), summing to 3 s.", "HSE06+SOC single point with band energies, 2 runs (16 atoms, 24 k-points, light settings): 73 s (bands at 18 k-points) and 1.9 min (bands at 12 k-points) on 16 vCPUs.", "r²SCAN+SOC single point with band energies, 3 runs (16 atoms, 50 k-points): from 56 s to 63 s (both of those: bands at 133 k-points) on 16 vCPUs (Intel Xeon), summing to 2.9 min.", "BoltzTraP2, band interpolation and Boltzmann transport, 3 runs (16 atoms, 4 bands): from 10 s to 15 s (both of those: 651 irreducible k-points) on 4 vCPUs (AMD EPYC), summing to 40 s.", "Together these used 2.3 vCPU-hours."]}}